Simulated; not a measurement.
{"formula": "C32H24N2O2", "space_group": "P-1", "property": "effective masses", "method": {"name": "r²SCAN+rVV10 without spin–orbit coupling or phonons, as the bare bands' conductivity masses, averaged over each edge's carriers at 300 K", "program": "The DFT code and BoltzTraP2 26.3.1", "known_error": "We have no test on crystals of molecules or on bands as narrow as its electrons', whose masses depend strongly on the functional, and whose real carriers often hop as small polarons."}, "notes": ["A carrier's mass is the harmonic mean over directions.", "The distance to the next band is the least at one k-point, among the states within 0.1 eV of the edge.", "Values are capped at 50 mₑ. A heavier mass is only rough, and the interpolation's noise can make it far too light.", "Coordinates of k are in the reciprocal axes of the conventional cell.", "The remaining notes are on the crystal's structure and ground state.", "In a crystal of molecules, the gap in r²SCAN+rVV10 was typically 35 to 45% narrower than by G₀W₀ in our tests."], "values": {"electron_mass_mₑ": 5.3, "electron_masses_by_direction_mₑ": {"at 6° from [011]": 2.2, "at 22° from [01−1]": 15, "at 22° from the normal to the bc plane": 26}, "electron_density_of_states_mass_mₑ": 10, "effective_density_of_conduction_states_at_300_K_per_cm3": 7.9e+20, "conduction_bottom_at": "Γ", "distance_to_the_next_conduction_band_eV": 0.04, "hole_mass_mₑ": 2.7, "hole_masses_by_direction_mₑ": {"along [011]": 1.3, "at 2° from the normal to the bc plane": 3.0, "at 2° from [01−1]": "over 50"}, "hole_density_of_states_mass_mₑ": 5.1, "effective_density_of_valence_states_at_300_K_per_cm3": 2.9e+20, "valence_top_at": "zone-boundary point k = (0.5, 0, 0)", "distance_to_the_next_valence_band_eV": 0.11}, "structure": {"cell": {"a": 8.543, "b": 8.901, "c": 8.975, "alpha": 61.38, "beta": 66.47, "gamma": 69.39}, "sites": [["C", "2i", 0.0018, 0.2244, 0.2605], ["C", "2i", 0.048, 0.3614, 0.2548], ["C", "2i", 0.084, 0.1667, 0.1213], ["C", "2i", 0.1554, 0.6521, 0.4689], ["C", "2i", 0.1773, 0.4475, 0.1039], ["C", "2i", 0.2004, 0.1662, 0.748], ["C", "2i", 0.2155, 0.2391, 0.9775], ["C", "2i", 0.2628, 0.3831, 0.9669], ["C", "2i", 0.2786, 0.1006, 0.6171], ["C", "2i", 0.2998, 0.172, 0.8362], ["C", "2i", 0.3255, 0.6719, 0.9553], ["C", "2i", 0.3867, 0.475, 0.8201], ["C", "2i", 0.4189, 0.6183, 0.8141], ["C", "2i", 0.443, 0.9584, 0.3411], ["C", "2i", 0.4586, 0.0354, 0.5695], ["C", "2i", 0.4798, 0.11, 0.7875], ["H", "2i", 0.0424, 0.0609, 0.1282], ["H", "2i", 0.1009, 0.8372, 0.6301], ["H", "2i", 0.0614, 0.2199, 0.7795], ["H", "2i", 0.1094, 0.7925, 0.4013], ["H", "2i", 0.188, 0.588, 0.3801], ["H", "2i", 0.1967, 0.103, 0.5496], ["H", "2i", 0.2685, 0.6337, 0.5089], ["H", "2i", 0.304, 0.0096, 0.3686], ["H", "2i", 0.3481, 0.7866, 0.9517], ["H", "2i", 0.4553, 0.4317, 0.7124], ["H", "2i", 0.4395, 0.8884, 0.1458], ["H", "2i", 0.5151, 0.6886, 0.7035], ["O", "2i", 0.0214, 0.5751, 0.6183], ["N", "2i", 0.2095, 0.5902, 0.0958]], "relaxed_in": "r²SCAN+rVV10", "starting_structure": "a measured one from the Crystallography Open Database"}, "ground_state": {"method": "r²SCAN+rVV10", "program": "dft", "energy_above_hull_meV_per_atom": 197, "magnetic_order": "none"}, "notes_on_the_results": {"notes": ["Holes, whose edge lies at the zone-boundary point k = (0.5, 0, 0): 1.33 mₑ along [011], 2.99 at 2° from the normal to the bc plane and 63 at 2° from [01−1], with a harmonic mean of 2.73. Their density-of-states mass, with all bands and valleys, is 5.13 mₑ. At the edge's own wavevector, the next band lies 0.45 eV lower. Among the states within 0.1 eV of the edge, that vertical distance falls to about 0.11 eV."]}, "run_times": {"this_property": ["r²SCAN+rVV10 single point with band energies, 6 runs (60 atoms, 3×3×3 k-mesh): from 7 s (bands at 1 k-point) to 49 s (bands at 300 k-points) on 16 vCPUs (Intel Xeon), summing to 3.4 min.", "BoltzTraP2, band interpolation and Boltzmann transport (60 atoms, 5 bands, 592 irreducible k-points): 5 s on 4 vCPUs (Intel Xeon).", "Together these used 55 vCPU-minutes."]}}